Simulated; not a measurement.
{"formula": "Li4CaEuGe2", "space_group": "Pmm2", "property": "magnetic ground state among collinear orders", "method": {"name": "r²SCAN", "program": "dft", "known_error": "On compounds whose moments are Eu's in our tests, it told rightly whether a magnet has a net moment or is an antiferromagnet in 40 of 65, gave a net moment to 25 of the 51 antiferromagnets, and gave moments to all 6 that have no magnetic order. Its competing phases and elements may have used any of our builds. Put on one zero, their energies agreed within 0.13 meV per atom in nine of ten, but about one magnetic run in fifty ended in another state."}, "notes": ["The moments are spins alone, and a site's is that within a sphere whose radius is about 0.4 of its atom's shortest bond.", "A label such as Ge1 counts that element's sites, in the structure's order.", "r²SCAN puts Eu's filled 4f levels too high, which narrows the gap of a compound of divalent Eu or closes it, and its volume can be 5% too small.", "r²SCAN can choose the wrong magnetic order in a metal."], "caution": "Some of these results are doubtful; see the notes after them.", "values": {"magnetic_order": "antiferromagnetic", "kind_of_order_is_decided_in_this_method": false, "net_moment_μB_per_formula_unit": 0.0, "site_moments_μB": {"Eu": [6.84, -6.84], "Ge1": [0.04, -0.04]}, "list_of_orders": [{"order": "the ground state's order (spins opposed in none of the Eu–Eu pairs at 4.61 Å, all at 5.86 Å and none at 6.37 Å)", "energy_meV_per_magnetic_atom": -1.8}, {"order": "parallel spins", "energy_meV_per_magnetic_atom": 0}, {"order": "spins opposed in none of the Eu–Eu pairs at 4.61 Å, all at 5.86 Å and all at 6.37 Å", "energy_meV_per_magnetic_atom": 7.4}, {"order": "spins opposed in half of the Eu–Eu pairs at 4.61 Å, none at 5.86 Å and half at 6.37 Å", "energy_meV_per_magnetic_atom": 8.3}, {"order": "spins opposed in all of the Eu–Eu pairs at 4.61 Å, all at 5.86 Å and none at 6.37 Å", "energy_meV_per_magnetic_atom": 10.4}]}, "structure": {"cell": {"a": 4.611, "b": 5.857, "c": 6.373}, "sites": [["Li", "2g", 0, 0.2228, 0], ["Li", "2h", 0.5, 0.2759, 0.1966], ["Ca", "1a", 0, 0, 0.5304], ["Eu", "1d", 0.5, 0.5, 0.6711], ["Ge", "1b", 0, 0.5, 0.3355], ["Ge", "1c", 0.5, 0, 0.8606]], "relaxed_in": "r²SCAN", "starting_structure": "a calculated one from the Open Quantum Materials Database"}, "ground_state": {"method": "r²SCAN", "program": "dft", "energy_above_hull_meV_per_atom": 1}, "notes_on_the_results": {"notes": ["By their coarse meshes of k-points, the list's energies can be several meV off.", "The magnetic order is undecided, since the lowest states are too close to rank with confidence. One of them has a net moment of 6.9 μB per formula unit, and the values are for another. Spins are parallel out to 4.61 Å, and opposed in all of the Eu–Eu pairs at 5.86 Å and in none at 6.37 Å. The spins form alternating (010) layers, 5.9 Å apart.", "This is the lowest state found from nine collinear starts. The list's distances and energies, per Eu, are from rougher runs with fewer k-points, on the structure relaxed from parallel spins. With the full k-points, and relaxed only where that promised a gain, this state lies 1.6 meV per Eu below parallel spins. Relaxing this order promised next to no gain, so its structure is the one to which the parallel start relaxed. The list leaves out further states, from +9.2 up."]}}